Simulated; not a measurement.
{"formula": "BiCuF6", "space_group": "Fm-3m", "property": "refractive index and optical absorption", "method": {"name": "r²SCAN by independent particles, moved to HSE06's gap, without excitons, local fields, phonons or spin–orbit coupling", "program": "dft", "known_error": "We have no test on magnets, and in our tests on 54 other crystals with direct gaps over 1.2 eV, it missed the refractive index measured below the gap by 3% on average."}, "notes": ["Spin–orbit coupling, which is left out, narrows the band gap by an estimated 0.08 eV, and may move the onsets by as much.", "The onsets share the error of HSE06's gap. In our tests on 44 magnetic insulators of 3d metals, HSE06 missed the measured gap, mostly an edge of absorption, by 0.7 eV on average, and was usually too wide.", "The remaining notes are on the crystal's structure and ground state.", "r²SCAN can choose the wrong magnetic order, or give one to a crystal that really has none."], "caution": "Some of these results are doubtful; see the notes after them.", "values": {"refractive_index_at_long_wavelengths": 2.26, "electronic_permittivity": 5.09, "refractive_index_at_589_nm": 3.01, "abbe_number": null, "onset_of_direct_absorption_at_1_per_μm_eV": 1.72, "onset_above_band_gap_eV": 0.01, "onset_of_direct_absorption_at_10_per_μm_eV": 1.83, "direct_absorption_at_589_nm_per_μm": 17, "efficiency_of_an_ideal_solar_cell_0.5_μm_thick_by_direct_absorption_percent": 28.4}, "structure": {"cell": {"a": 8.218}, "sites": [["Bi", "4a", 0, 0, 0], ["Cu", "4b", 0.5, 0.5, 0.5], ["F", "24e", 0.2689, 0, 0]], "relaxed_in": "r²SCAN", "starting_structure": "a calculated one from the Open Quantum Materials Database"}, "ground_state": {"method": "r²SCAN", "program": "dft", "energy_above_hull_meV_per_atom": 44, "magnetic_order": "antiferromagnetic"}, "notes_on_the_results": {"notes": ["Every transition is moved up by 1.11 eV, which makes the least direct gap 1.72 eV, as in HSE06. That is also its band gap, to within 0.02 eV.", "The transition across r²SCAN's least direct gap is weak: its Kane energy 2|p|²/m is 0.75 eV, as a mean over polarisations. The first transition at that point whose mean Kane energy is 1 eV or more lies 0.65 eV higher.", "Some polarisation reaches 1 per μm at 1.72 eV, and at 1.96 eV all of them do, a spread of 0.24 eV.", "Up to 9 eV, the mean ε₂, smoothed, has 5 peaks, of which the lowest in energy and the most prominent are 12 at 2.5 eV, 1.4 at 4.2 eV, 1.1 at 6.1 eV and 0.83 at 6.7 eV.", "Light of 589 nm lies above the direct gap, so the index there is the real part of a complex one, which we haven't tested and which can change fast with the wavelength. The mean index doesn't rise from 656 nm to 486, where it is 3.05 and 2.88, so it has no Abbe number.", "Sunlight (AM1.5G) offers 22.1 mA/cm² above the band gap of 1.71 eV, of which a film 500 nm thick on a mirror, with no reflection at its front, absorbs 21.8. With only the radiative loss of a perfect absorber with that gap, a film's efficiency would be 28.4%. That is as uncertain as the absorption near the edge.", "The shift exceeds the gap that it corrects, so the strength of the absorption near the edge is uncertain. Where that absorption is strong, the index is uncertain too, even at long wavelengths. In a magnet one shift for all transitions is crude, and those within an ion's own shell, which colour many such crystals, are missing. Its magnetic order, with its orbitals, has less symmetry than the given structure, and so adds to any difference between polarisations. Domains, or warmth, would average that part out. If p, d or f levels of Bi form a band edge, spin–orbit coupling mixes them, which can brighten a weak or forbidden transition, though not one that parity forbids, and can shrink the spread between polarisations.", "The order of its spins splits polarisations that the given structure makes alike, so the spread of the onsets is unsure, and the birefringence may owe something to that order.", "The remaining notes are on the crystal's structure and ground state.", "In its magnetic order, a distortion strains the crystal by up to 0.3%, which is averaged out in the structure that is given.", "Without a U, the gap in r²SCAN of a compound with moments on an open d shell can be several times too narrow."]}, "run_times": {"this_property": ["HSE06 single point with band energies (16 atoms, 36 k-points, bands at 2 k-points, spin-polarised): 42 s on 16 vCPUs (AMD EPYC).", "r²SCAN single point with independent-particle optics, 2 runs (16 atoms, 196 k-points, spin-polarised): 30 s (1 k-point for the optics, 22 empty bands) and 6.3 min (56 empty bands) on 16 vCPUs (AMD EPYC).", "Together these used 2.0 vCPU-hours."]}}